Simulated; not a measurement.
{"material": "amorphous SiO₂/largely crystalline HfO₂ with an oxide layer of 50% Bi and 50% Ca", "family": "dipole layers between amorphous silica and largely crystalline hafnia", "design": {"dopant": "Ca", "codopant": "Bi", "share": 50}, "added_cations_1e14_per_cm2": {"Bi": 3.63, "Ca": 3.63}, "method": "Learned potentials made this structure. NEP89 quenched the two films, and PET-MAD relaxed them, and then, with every mass set to 25 u, melted the middle of the stack at 5000 K, held it at 3200 K for 4.5 ps, cooled it to 1400 K in 9 ps and then to 100 K, and relaxed it. r²SCAN at 500 eV (PAW, Γ point, dipole correction) then relaxed it for up to 12 steps, towards 0.12 eV/Å. Atoms tagged 0 stayed where the potentials put them, and those tagged 2 moved as one body. The undoped stacks' and crystalline oxides' values were calculated beforehand in the DFT code, with the same PAW files. A threshold shift is the vacuum step of a blank, which is the same stack with a layer of HfO₂, less this stack's.", "check_against_measurements": "This method missed its check: for six elements, differences between mean shifts were 0.32 V off, where 0.25 was allowed and predicting no change gives 0.44. That supports a large change's direction, and not its size. The other quantities are unchecked. No measured shift was compared for Bi. No measured shift was compared for Ca.", "limits": "There is no silicon channel, gate metal or fixed charge, and the layer was put at the interface by hand. The potentials have no explicit long-range electrostatics. PET-MAD's energies favour large dipoles more than r²SCAN's do, so it probably exaggerates differences between layers. The slab's free faces can set its gap. The melt's height is fixed by an assumed volume for each oxide, which the added thickness mostly repeats.", "note": "This is one small glass. Its step scatters from glass to glass by 0.6 to 1.2 V, depending on the layer, so only the mean of many is a prediction. A state's shares are as the DFT code divides it among the atoms, and another division would give other shares.", "zero_of_the_shifts": "The blank only adds HfO₂ to HfO₂, which should shift nothing, yet its vacuum step lies 0.26 ± 0.05 V from that of the stack with no layer, for an unknown cause. So the zero of these shifts is unsure by about that much, and those from the blank were mostly more negative than the measured ones.", "threshold_shift_of_all_cells_V": {"mean": -0.897, "standard_error": 0.081, "cells": 127, "mean_from_the_stack_with_no_layer": -0.626}, "r2SCAN": {"vacuum_step_hafnia_less_silica_eV": -0.81, "slab_gap_eV": 3.846, "highest_filled_state_shares": {"Si": 0.02, "O": 0.77, "Hf": 0.02, "Bi": 0.19, "Ca": 0.01}, "lowest_empty_state_shares": {"Si": 0.0, "O": 0.4, "Hf": 0.6, "Bi": 0.01, "Ca": 0.0}, "threshold_shift_V": -1.107, "largest_force_left_eV_per_angstrom": 1.337, "dopants": {"Bi": {"effective_coordination_number": 3.86, "oxygen_bond_angstrom": 2.211, "share_of_its_oxygens_on_Si": 0.19, "share_of_its_oxygens_on_Hf": 0.88}, "Ca": {"effective_coordination_number": 4.67, "oxygen_bond_angstrom": 2.326, "share_of_its_oxygens_on_Si": 0.5, "share_of_its_oxygens_on_Hf": 0.5}}, "Si_O_Si_bridges": 44, "oxygens_on_one_Si": 8, "O_O_bonds": 0}, "structure_from_the_learned_potentials": {"cell_angstrom": [10.5, 10.5, 29.0], "elements": "Si Si O O Si O Si O O O O O Si O O O Si O O O O Si O O Si O O O O O Si O O O O O O Si O O Si O O O Si O O O O O O Si O Si O O O Si O Si Si O Si Si Si Si Si O Si O Si O O O O Hf O Hf O O Hf O O Hf Hf Hf O Hf Hf O Hf O O O O O O O O Hf Hf O O O Hf Hf O Hf O O O O O Hf O O Hf Hf O O O Hf O O O O O Hf O O O Hf Hf O O O O Hf Hf Hf O O O O O Bi Bi Bi Ca Ca Ca Bi O O O O O O O O O Ca", "tags": "111011001010100101001111001110011000111011100111001000000111101000000110222122221111121121111222212122212212221121122211112111211122212211212121111111111111111111", "positions_angstrom": [[9.592, 7.412, 11.569], [9.854, 4.583, 11.176], [9.616, 7.619, 9.917], [8.092, 8.083, 7.674], [0.197, 2.805, 8.996], [7.443, 9.612, 11.008], [3.524, 4.917, 7.7], [3.116, 3.634, 6.755], [1.687, 7.476, 13.905], [4.098, 6.416, 5.208], [4.083, 3.136, 11.279], [0.769, 2.7, 5.779], [1.528, 0.482, 13.874], [2.774, 8.664, 6.178], [2.64, 6.227, 7.341], [7.644, 1.463, 9.627], [5.498, 5.743, 5.84], [0.23, 4.266, 9.785], [1.29, 6.825, 5.252], [4.812, 10.078, 5.772], [2.614, 8.548, 10.269], [4.271, 4.656, 10.688], [8.196, 7.147, 12.238], [3.529, 0.578, 10.616], [6.309, 0.128, 5.966], [5.06, 5.32, 7.346], [5.633, 8.254, 12.495], [0.029, 6.006, 11.605], [3.32, 4.76, 9.294], [6.863, 2.955, 7.409], [2.055, 2.389, 6.735], [5.165, 2.028, 9.162], [9.663, 7.551, 14.743], [10.346, 6.828, 7.593], [1.585, 2.335, 8.293], [8.13, 5.674, 8.687], [0.763, 1.023, 12.526], [7.413, 0.726, 11.077], [5.934, 1.238, 11.598], [6.619, 6.899, 5.784], [10.11, 1.78, 11.757], [10.353, 1.726, 10.132], [6.714, 7.116, 10.224], [3.594, 10.123, 8.207], [2.75, 7.057, 5.947], [8.257, 4.762, 10.99], [5.817, 4.731, 10.157], [5.141, 9.11, 10.024], [6.418, 1.572, 5.207], [9.166, 7.465, 5.352], [8.623, 1.194, 12.032], [3.431, 10.082, 6.6], [10.021, 4.987, 5.842], [7.791, 7.989, 6.067], [2.642, 0.963, 6.237], [6.151, 4.342, 5.233], [6.517, 0.387, 7.551], [0.3, 8.315, 13.928], [5.82, 9.125, 15.805], [3.646, 9.668, 9.765], [4.655, 1.732, 10.684], [9.66, 3.036, 7.762], [7.187, 5.583, 10.054], [9.029, 7.041, 8.513], [10.364, 6.546, 5.982], [6.956, 3.012, 5.776], [6.589, 1.735, 8.436], [8.534, 3.008, 5.38], [9.867, 3.431, 6.187], [10.126, 3.363, 12.176], [6.255, 8.465, 11.024], [7.341, 9.453, 5.513], [6.003, 7.366, 23.787], [8.395, 9.115, 21.78], [3.195, 0.365, 23.735], [2.551, 2.762, 16.368], [5.674, 2.116, 21.976], [9.812, 0.362, 22.265], [6.002, 0.366, 23.787], [3.146, 9.117, 21.778], [2.124, 8.924, 19.676], [9.928, 3.712, 20.061], [4.79, 4.333, 20.148], [4.126, 0.978, 18.49], [0.392, 5.534, 19.495], [7.147, 9.115, 23.365], [1.837, 6.996, 20.101], [8.332, 2.223, 19.474], [4.561, 7.366, 22.261], [2.178, 4.52, 15.387], [6.393, 9.296, 19.996], [3.238, 2.732, 18.426], [3.518, 0.789, 16.635], [5.674, 5.615, 21.975], [3.145, 2.117, 21.778], [0.753, 0.362, 23.791], [3.145, 5.619, 21.778], [6.708, 1.275, 15.4], [8.443, 3.867, 23.739], [6.357, 5.599, 19.714], [1.899, 5.613, 23.366], [6.002, 3.867, 23.789], [0.424, 9.114, 21.977], [7.391, 4.028, 19.188], [7.148, 5.615, 23.366], [1.898, 2.113, 23.365], [5.615, 9.541, 18.176], [7.148, 2.115, 23.366], [0.753, 3.864, 23.793], [3.194, 3.865, 23.734], [7.293, 7.531, 19.281], [4.49, 3.162, 15.535], [8.395, 2.117, 21.781], [4.759, 7.836, 17.084], [0.884, 2.515, 17.671], [3.195, 7.366, 23.737], [9.811, 7.363, 22.266], [4.562, 3.867, 22.261], [5.169, 6.044, 18.088], [9.884, 6.171, 17.827], [3.666, 5.761, 11.66], [3.358, 5.651, 19.556], [0.423, 5.614, 21.979], [8.562, 9.377, 17.209], [3.181, 8.503, 18.095], [9.778, 7.122, 20.223], [0.422, 2.114, 21.98], [6.974, 0.076, 17.004], [4.782, 0.098, 20.25], [1.907, 4.235, 20.158], [0.755, 7.363, 23.79], [1.9, 9.112, 23.364], [9.811, 3.863, 22.266], [4.727, 7.276, 20.235], [8.444, 7.366, 23.74], [8.444, 0.364, 23.738], [7.534, 0.311, 19.671], [9.183, 7.863, 18.463], [4.562, 0.367, 22.262], [1.406, 2.383, 19.633], [5.673, 9.116, 21.975], [10.136, 1.127, 19.644], [8.395, 5.618, 21.78], [8.526, 1.63, 17.52], [5.956, 1.756, 17.938], [1.561, 6.4, 16.054], [10.395, 0.477, 17.453], [7.305, 7.564, 14.193], [4.671, 0.472, 14.714], [1.772, 6.533, 9.956], [4.216, 5.17, 14.32], [6.431, 3.173, 16.342], [2.939, 10.312, 13.478], [2.017, 5.505, 18.045], [3.678, 6.954, 15.713], [0.534, 9.838, 14.52], [2.253, 0.489, 19.45], [1.656, 1.697, 14.927], [6.344, 5.785, 14.578], [10.456, 8.548, 12.296], [0.364, 9.02, 18.702], [3.315, 8.24, 12.58]]}, "structure_after_r2SCAN": {"cell_angstrom": [10.5, 10.5, 29.0], "elements": "Si Si O O Si O Si O O O O O Si O O O Si O O O O Si O O Si O O O O O Si O O O O O O Si O O Si O O O Si O O O O O O Si O Si O O O Si O Si Si O Si Si Si Si Si O Si O Si O O O O Hf O Hf O O Hf O O Hf Hf Hf O Hf Hf O Hf O O O O O O O O Hf Hf O O O Hf Hf O Hf O O O O O Hf O O Hf Hf O O O Hf O O O O O Hf O O O Hf Hf O O O O Hf Hf Hf O O O O O Bi Bi Bi Ca Ca Ca Bi O O O O O O O O O Ca", "tags": "111011001010100101001111001110011000111011100111001000000111101000000110222122221111121121111222212122212212221121122211112111211122212211212121111111111111111111", "positions_angstrom": [[9.586, 7.49, 11.531], [9.868, 4.651, 11.158], [9.5, 7.64, 9.918], [8.092, 8.083, 7.674], [0.208, 2.846, 8.991], [7.572, 9.622, 10.971], [3.524, 4.917, 7.7], [3.116, 3.634, 6.755], [1.933, 7.534, 13.132], [4.098, 6.416, 5.208], [4.196, 3.098, 11.303], [0.769, 2.7, 5.779], [1.923, 0.952, 13.763], [2.774, 8.664, 6.178], [2.64, 6.227, 7.341], [7.696, 1.48, 9.596], [5.498, 5.743, 5.84], [0.196, 4.296, 9.78], [1.29, 6.825, 5.252], [4.812, 10.078, 5.772], [2.891, 8.58, 10.491], [4.427, 4.568, 10.614], [8.25, 7.242, 12.332], [3.673, 0.517, 10.638], [6.309, 0.128, 5.966], [5.06, 5.32, 7.346], [5.776, 8.416, 12.448], [0.005, 6.072, 11.646], [3.399, 4.732, 9.322], [6.863, 2.955, 7.409], [2.055, 2.389, 6.735], [5.2, 2.001, 9.198], [10.138, 7.93, 14.65], [10.346, 6.828, 7.593], [1.585, 2.335, 8.293], [8.13, 5.674, 8.687], [0.92, 1.243, 12.484], [7.54, 0.737, 11.034], [6.066, 1.236, 11.624], [6.619, 6.899, 5.784], [10.19, 1.873, 11.75], [10.384, 1.768, 10.136], [6.684, 7.072, 10.268], [3.594, 10.123, 8.207], [2.75, 7.057, 5.947], [8.268, 4.839, 11.042], [5.942, 4.6, 10.018], [5.33, 9.173, 9.89], [6.418, 1.572, 5.207], [9.166, 7.465, 5.352], [8.73, 1.215, 12.025], [3.431, 10.082, 6.6], [10.021, 4.987, 5.842], [7.791, 7.989, 6.067], [2.642, 0.963, 6.237], [6.151, 4.342, 5.233], [6.517, 0.387, 7.551], [0.678, 8.528, 13.57], [6.329, 9.915, 15.205], [3.796, 9.644, 9.744], [4.742, 1.694, 10.724], [9.66, 3.036, 7.762], [7.218, 5.578, 10.034], [9.029, 7.041, 8.513], [10.364, 6.546, 5.982], [6.956, 3.012, 5.776], [6.589, 1.735, 8.436], [8.534, 3.008, 5.38], [9.867, 3.431, 6.187], [10.129, 3.445, 12.181], [6.35, 8.5, 10.954], [7.341, 9.453, 5.513], [6.824, 7.932, 23.271], [9.216, 9.681, 21.264], [4.016, 0.931, 23.218], [3.207, 3.23, 16.034], [6.495, 2.682, 21.46], [10.633, 0.928, 21.749], [6.823, 0.932, 23.271], [3.966, 9.682, 21.261], [2.801, 9.451, 19.16], [10.699, 4.281, 19.599], [5.591, 4.875, 19.649], [4.766, 1.21, 17.935], [1.173, 6.067, 19.046], [7.967, 9.681, 22.848], [2.684, 7.531, 19.551], [9.144, 2.778, 19.065], [5.382, 7.931, 21.744], [2.906, 4.977, 14.975], [7.188, 9.8, 19.481], [3.97, 3.096, 17.963], [4.149, 1.37, 16.028], [6.495, 6.181, 21.459], [3.966, 2.682, 21.262], [1.574, 0.928, 23.274], [3.966, 6.184, 21.262], [7.536, 1.946, 14.989], [9.264, 4.432, 23.223], [7.12, 6.169, 19.182], [2.719, 6.178, 22.849], [6.823, 4.432, 23.273], [1.244, 9.68, 21.461], [8.128, 4.53, 18.699], [7.968, 6.18, 22.849], [2.719, 2.679, 22.849], [6.46, 9.926, 17.62], [7.968, 2.68, 22.849], [1.574, 4.429, 23.277], [4.014, 4.431, 23.217], [8.129, 8.024, 18.78], [5.192, 3.691, 15.083], [9.216, 2.682, 21.265], [5.506, 8.392, 16.412], [1.557, 3.1, 17.361], [4.016, 7.932, 23.22], [10.631, 7.929, 21.749], [5.382, 4.432, 21.745], [5.812, 6.597, 17.606], [10.664, 6.643, 17.343], [4.104, 5.677, 11.693], [4.165, 6.179, 19.051], [1.244, 6.179, 21.462], [9.249, 9.876, 16.641], [4.014, 9.348, 17.635], [10.619, 7.724, 19.687], [1.243, 2.68, 21.464], [7.743, 0.689, 16.576], [5.649, 0.66, 19.715], [2.719, 4.775, 19.667], [1.575, 7.929, 23.274], [2.72, 9.678, 22.848], [10.631, 4.429, 21.75], [5.588, 7.826, 19.736], [9.265, 7.932, 23.224], [9.265, 0.93, 23.222], [8.316, 0.813, 19.044], [9.966, 8.375, 17.886], [5.383, 0.933, 21.746], [2.222, 2.892, 19.294], [6.494, 9.682, 21.458], [10.901, 1.645, 19.27], [9.216, 6.183, 21.264], [9.248, 2.252, 17.073], [6.539, 2.182, 17.442], [2.176, 6.8, 15.655], [11.123, 1.122, 16.958], [7.875, 8.462, 14.049], [5.477, 1.369, 14.181], [2.217, 6.683, 11.08], [4.937, 5.775, 14.014], [7.072, 3.736, 16.09], [3.462, 11.244, 13.339], [2.775, 5.976, 17.541], [4.153, 7.728, 15.12], [1.339, 9.918, 14.218], [3.019, 0.99, 19.125], [1.672, 2.09, 14.912], [6.787, 7.07, 15.087], [10.412, 8.749, 12.098], [1.131, 9.546, 18.084], [3.723, 9.045, 12.981]]}, "run_times": ["melt and quench of 2 cells with the learned potential PET-MAD, 64 runs (162 atoms): 3,067 to 6,773 s each on 4 vCPUs (AMD EPYC, Intel Xeon).", "r²SCAN relaxation, 128 runs (162 atoms): 112 to 903 s each on 16 vCPUs (AMD EPYC, Intel Xeon).", "HSE06 single point, 4 runs (162 atoms): 463 to 796 s each on 16 vCPUs (AMD EPYC)."]}